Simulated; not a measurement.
{"formula": "Nd2Ti2O7", "space_group": "P2_1", "property": "relaxed structure and ground state", "method": {"name": "B3LYP", "program": "our DFT code", "in_general": "The crystal is relaxed with density functional theory in our DFT code, a plane-wave PAW code, using B3LYP, a hybrid functional that was fitted to molecules, with a fifth of exact exchange, with spin. DFT starts from a learned potential's guess (PET-MAD or PET-OMat) where that lies near the starting structure, and from the starting structure too where the guess goes far. A few collinear magnetic orders are tried wherever a moment survives, and the relaxation keeps the starting symmetry unless such an order lowers it. All this is at 0 K, for perfectly ordered crystals, without zero-point energy, spin–orbit coupling, a Hubbard U or long-range dispersion forces. Here r²SCAN relaxes each crystal first and searches its magnetic orders. B3LYP then relaxes it again on a coarser k-mesh, and its energy is corrected to the usual mesh by the change that r²SCAN shows between the two. In HSE06, where we tested it, that leaves an error of about 2 meV per atom in an insulator, and up to 20 in a metal. Where both functionals give a crystal no moments and a gap of over 0.15 eV, and r²SCAN shows that the coarser mesh displaces its structure, that is corrected in the same way.", "caveats": ["Holding 4f in the core can leave false steps in formation energy against La and Lu, which keep it in the valence. We haven't measured them in B3LYP. A frozen 4f shell overstates the lanthanides' contraction. In our r²SCAN tests against measured cells, insulators' volumes were typically 2% too large with Pr or Nd and 1 to 2% too small with Dy to Tm, against 0.5% too large with Y, La or Lu.", "Our PAW files hold the 4f electrons of Nd in the core, as those of a trivalent ion, so its 4f moments and levels are left out unless a method treats that shell by name."]}, "notes": ["Nd is calculated as trivalent, with its 4f electrons held in the core, so their moment and levels are left out. Its PAW file is pslibrary's, regenerated by Quantum ESPRESSO 7.5's atomic code with an added f projector that was set by agreement with VASP.", "Holding 4f in the core can leave false steps in formation energy against La and Lu, which keep it in the valence. We haven't measured them in B3LYP. A frozen 4f shell overstates the lanthanides' contraction. In our r²SCAN tests against measured cells, insulators' volumes were typically 2% too large with Pr or Nd and 1 to 2% too small with Dy to Tm, against 0.5% too large with Y, La or Lu."], "structure": {"cell": {"a": 7.678, "b": 5.544, "c": 13.333, "beta": 98.38}, "sites": [["Nd", "2a", 0.1453, 0, 0.0698], ["Nd", "2a", 0.2308, 0.6061, 0.4159], ["Nd", "2a", 0.2822, 0.1181, 0.6239], ["Nd", "2a", 0.3511, 0.5694, 0.8826], ["Ti", "2a", 0.0324, 0.6002, 0.6232], ["Ti", "2a", 0.0704, 0.0675, 0.8206], ["Ti", "2a", 0.4131, 0.5587, 0.1742], ["Ti", "2a", 0.4709, 0.1019, 0.3741], ["O", "2a", 0.0199, 0.9226, 0.6827], ["O", "2a", 0.0465, 0.3504, 0.5237], ["O", "2a", 0.0765, 0.8034, 0.9043], ["O", "2a", 0.1172, 0.4121, 0.7287], ["O", "2a", 0.1306, 0.2838, 0.9271], ["O", "2a", 0.1728, 0.6637, 0.1908], ["O", "2a", 0.2219, 0.0489, 0.3879], ["O", "2a", 0.2732, 0.6998, 0.5935], ["O", "2a", 0.3277, 0.0079, 0.8058], ["O", "2a", 0.3721, 0.2791, 0.1138], ["O", "2a", 0.4102, 0.7671, 0.0602], ["O", "2a", 0.4299, 0.4252, 0.3191], ["O", "2a", 0.4661, 0.3515, 0.5257], ["O", "2a", 0.4963, 0.4151, 0.7314]], "relaxed_in": "B3LYP", "starting_structure": "a measured one from the Crystallography Open Database", "before_relaxation": {"space_group": "P2_1", "cell": {"a": 7.675, "b": 5.464, "c": 13.002, "beta": 98.52}, "sites": [["Nd", "2a", 0.1452, 0, 0.075], ["Nd", "2a", 0.2282, 0.5898, 0.4069], ["Nd", "2a", 0.2805, 0.0981, 0.6186], ["Nd", "2a", 0.3513, 0.5608, 0.887], ["Ti", "2a", 0.0334, 0.5855, 0.6184], ["Ti", "2a", 0.0757, 0.0625, 0.8209], ["Ti", "2a", 0.4148, 0.5558, 0.1749], ["Ti", "2a", 0.4702, 0.0869, 0.3793], ["O", "2a", 0.0253, 0.9017, 0.6845], ["O", "2a", 0.0409, 0.3184, 0.5204], ["O", "2a", 0.0774, 0.7931, 0.906], ["O", "2a", 0.1133, 0.3896, 0.7285], ["O", "2a", 0.1269, 0.2816, 0.9298], ["O", "2a", 0.1746, 0.6526, 0.1954], ["O", "2a", 0.2248, 0.0368, 0.3923], ["O", "2a", 0.2725, 0.6719, 0.5911], ["O", "2a", 0.326, 0.0028, 0.8067], ["O", "2a", 0.3756, 0.2769, 0.1078], ["O", "2a", 0.4073, 0.7676, 0.0586], ["O", "2a", 0.4338, 0.4062, 0.3188], ["O", "2a", 0.4694, 0.3203, 0.519], ["O", "2a", 0.4999, 0.3955, 0.7305]]}}, "values": {"volume_Å3_per_atom": 12.76, "density_g_per_cm3": 5.87, "band_gap_eV": 4.97, "least_direct_gap_eV": 4.97, "magnetic_order_without_4f_moments": "none"}, "measured": ["Measured at 293 K: a = 7.675 Å, b = 5.464 Å, c = 13.002 Å and β = 98.52° (Ishizawa et al., Acta Crystallographica E, 2013; COD 2237725). The relaxed volume is 4.1% larger. In the measured cell, the relaxed fractional coordinates put every atom within 0.14 Å of its measured place."], "notes_on_the_results": {"notes": ["Relaxed Nd₂Ti₂O₇: space group P2_1, 44 atoms in the primitive cell, 12.76 Å³ per atom, 5.87 g/cm³", "Neighbours: Nd1 has 7 O at 2.34 to 2.46 Å. Nd2 has 9 O at 2.36 to 2.99 Å [1 more O at 3.11 Å]. Nd3 has 9 O (8 at 2.35 to 2.60 and 1 at 3.14 Å) [3 more O at 3.25 to 3.32 Å]. Nd4 has 8 O at 2.42 to 2.67 Å [1 more O at 3.27 Å]. Ti1, Ti2, Ti3 and Ti4 have 6 O (5 at 1.75 to 2.06 and 1 at 2.33 to 2.45 Å) [TiO₆ octahedron, uneven bonds, angles 77 to 106°]. O1, O8 and O9 have 2 Ti at 1.96 to 2.04 Å (137 to 158° apart) and 2 Nd at 2.35 to 2.63 Å. O2 and O13 have 2 Ti (1 at 1.93 to 1.94 and 1 at 2.40 to 2.45 Å) and 3 Nd at 2.43 to 2.74 Å. O3, O5 and O11 have 1 Ti at 1.84 to 1.91 Å and 3 Nd at 2.43 to 2.59 Å. O4 and O14 have 2 Ti (1 at 1.79 to 1.80 and 1 at 2.33 to 2.39 Å) and 2 Nd at 2.59 to 2.67 Å. O6 has 2 Ti at 1.93 and 1.98 Å (145° apart) and 2 Nd at 2.45 and 2.99 Å. O7 has 2 Ti at 1.96 and 1.97 Å (161° apart) and 3 Nd (1 at 2.48, 1 at 3.11 and 1 at 3.14 Å). O10 has 1 Ti at 1.75 Å and 2 Nd at 2.34 and 2.42 Å. O12 has 2 Ti at 1.94 and 2.06 Å (132° apart) and 2 Nd at 2.36 and 2.47 Å. The shortest Nd–Ti distance is 3.28 Å, Ti–Ti 3.66 Å and Nd–Nd 3.85 Å.", "Formation energy: −3.606 eV per atom, from double hcp Nd (space group P6_3/mmc), hcp Ti (space group P6_3/mmc) and O₂ molecules.", "Magnetism: no moments. Nd's 4f moment is left out, since its 4f electrons are held in the core.", "r²SCAN had relaxed the crystal to 12.40 Å³ per atom.", "Band gap (B3LYP): 4.97 eV, direct, at Γ. On this structure r²SCAN's gap is 3.50 eV, and direct."]}, "run_times": {"this_calculation": ["The learned potential PET-OMat, first guess at the structure, which DFT may not use (44 atoms): 14 s on 4 vCPUs (AMD EPYC).", "Our DFT code, r²SCAN single point, 3 runs (44 atoms): from 29 s (18 k-points, spin-polarised) to 97 s (80 k-points) on 16 vCPUs, summing to 3.7 min.", "Our DFT code, r²SCAN single point (44 atoms, 9 k-points): 17 s on 4 vCPUs (AMD EPYC).", "Our DFT code, r²SCAN relaxation (44 atoms, 18 k-points, 8 steps): 20 s on 16 vCPUs (AMD EPYC).", "Our DFT code, B3LYP relaxation (44 atoms, 9 k-points, 10 steps): 20 min on 16 vCPUs (AMD EPYC).", "Our DFT code, r²SCAN single point with band energies, 2 runs (44 atoms, 18 k-points): 18 s (bands at 5 k-points) and 92 s (bands at 71 k-points) on 16 vCPUs (AMD EPYC).", "Our DFT code, B3LYP single point (44 atoms, 12 k-points): 3.7 min on 16 vCPUs (AMD EPYC).", "Together these used 7.9 vCPU-hours."]}}